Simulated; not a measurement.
{"formula": "La2PdGe3", "space_group": "Fmmm", "property": "orbital make-up of the electronic states", "method": {"name": "r²SCAN, with Löwdin's projections of the states", "program": "our DFT code", "known_error": "In our tests on 61 crystals, our DFT code and VASP agreed within 0.05 eV on a centre and 1 point on a share nine times in ten, but another choice of orbitals often changes a share by 10 to 60% of itself, and typically moves a centre by 0.1 eV, or by 0.3 for an early metal's d and 0.7 for a metal's p."}, "notes": ["Our DFT code projects the states on free atoms' orbitals, made orthogonal by Löwdin's method, and our own script averages over energy, so counts and shares are approximate.", "A shell's centre is the mean energy of the middle 80% of its filled states, over all its element's atoms, and its marks are the means around their 10% and 90% points. Its count includes its share of the bonds, so a formally empty shell has one too.", "Energies are from the Fermi level, and states are counted down to −12 eV, or −17 for La 5d, Ge 4s and Ge 4p. A shell may have gaps between its marks, so its centre is a mean and needn't be a level. Weight in a distant band can pull a mark far out, and the centre too.", "Densities of states are of both spins, and are converged to about 5%, except beside narrow peaks and in dips. Those at the Fermi level are averaged over about 0.1 eV, so beside a steep edge they take in its tail.", "The rest of the states lies in shells that aren't named, such as most elements' outer s, or in no orbital, as between the atoms. Most metals' empty p shells aren't projected on, so their neighbours' counts and shares take in part of that weight.", "The d shell of La is wide enough to take in part of the neighbours' states, so its weight in the filled states and at the Fermi level can be too high.", "The f shell of La is empty in the free atom, so its count is mixed in from other states, and its weight in the filled states and at the Fermi level depends much on the projection."], "values": {"filled_shells": {"La 5d": {"electrons_per_atom": 2.0, "centre_eV": -2.36, "lower_mark_eV": -7.6, "upper_mark_eV": -0.3}, "La 4f": {"electrons_per_atom": 0.2, "centre_eV": -1.87, "lower_mark_eV": -5.3, "upper_mark_eV": -0.2}, "Pd 4d": {"electrons_per_atom": 9.3, "centre_eV": -3.52, "lower_mark_eV": -4.7, "upper_mark_eV": -2.0}, "Ge 4s": {"electrons_per_atom": 1.3, "centre_eV": -8.93, "lower_mark_eV": -10.9, "upper_mark_eV": -4.4}, "Ge 4p": {"electrons_per_atom": 2.8, "centre_eV": -2.91, "lower_mark_eV": -6.7, "upper_mark_eV": -0.9}}, "states_at_the_fermi_level_per_eV_per_atom": 0.58, "mean_states_per_eV_per_atom_in_ranges_from_the_fermi_level": {"−1.5 to 0 eV": 0.47, "−0.3 to 0 eV": 0.54, "0 to 0.3 eV": 0.42, "0 to 1.5 eV": 0.53}, "shares_at_the_fermi_level_percent": {"La 5d": 57, "Ge 4p": 23, "Pd 4d": 7, "La 4f": 5, "Ge 4s": 1, "the rest": 6}, "states_at_the_fermi_level_per_eV_per_atom_of_its_element": {"La 5d": 0.99, "La 4f": 0.087, "Pd 4d": 0.24, "Ge 4s": 0.013, "Ge 4p": 0.27}}, "structure": {"cell": {"a": 8.597, "b": 8.75, "c": 14.839}, "sites": [["La", "8f", 0.25, 0.25, 0.25], ["La", "8h", 0, 0.2472, 0], ["Pd", "8i", 0, 0, 0.3336], ["Ge", "8i", 0, 0, 0.1677], ["Ge", "16n", 0.2481, 0, 0.4161]], "relaxed_in": "r²SCAN", "starting_structure": "a calculated one from the Alexandria database"}, "ground_state": {"method": "r²SCAN", "program": "our DFT code", "energy_above_hull_meV_per_atom": 0, "magnetic_order": "none"}, "notes_on_the_results": {"notes": ["Within 1.5 eV of the Fermi level the density of states, per eV and atom and averaged over about 0.1 eV, is highest (0.99) at +1.40 eV. Within 1.5 eV of the Fermi level it is lowest (0.14) at −0.45 eV."]}, "run_times": {"this_property": ["Our DFT code, r²SCAN single point with density of states (12 atoms, 6×6×6 k-mesh, 12×12×12 k-mesh for the density of states): 39 s on 16 vCPUs (AMD EPYC)."]}}